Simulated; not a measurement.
{"formula": "SrSbS3", "space_group": "Pnma", "property": "plasma frequency and Fermi velocity", "method": {"name": "r²SCAN", "program": "The DFT code and BoltzTraP2 26.3.1", "known_error": "In our tests on 28 metals, its plasma frequencies missed the measured ones by 13% in the median and were mostly too high, most of all in the magnets Fe and FeSn, at 1.7 and 2.6 times the measured."}, "notes": ["BoltzTraP2 interpolated the bands from 572 irreducible k-points. The sums over the Fermi surface are at 300 K, without spin–orbit coupling. The plasma frequency is Drude's, unscreened. All electrons are taken to have one mean free path λ, which isn't calculated. Correlations that make electrons heavier are left out."], "structure": {"cell": {"a": 8.065, "b": 4.016, "c": 14.415}, "sites": [["Sr", "4c", 0.0898, 0.25, 0.1755], ["Sb", "4c", 0.3315, 0.25, 0.936], ["S", "4c", 0.1916, 0.25, 0.7833], ["S", "4c", 0.3547, 0.25, 0.5003], ["S", "4c", 0.4695, 0.25, 0.1147]], "relaxed_in": "r²SCAN", "starting_structure": "a calculated one from the Alexandria database"}, "values": {"plasma_frequency_eV": 2.15, "rms_fermi_velocity_1e5_m_per_s": 4.05, "resistivity_times_mean_free_path_1e-16_ohm_m2": 45.8, "lowest_plasma_frequency_eV": 1.4, "highest_plasma_frequency_eV": 2.61, "resistivity_times_mean_free_path_along_best_axis_1e-16_ohm_m2": 31.8, "resistivity_times_mean_free_path_along_worst_axis_1e-16_ohm_m2": 107}, "ground_state": {"method": "r²SCAN", "program": "dft", "energy_above_hull_meV_per_atom": 68, "magnetic_order": "none"}, "notes_on_the_results": {"notes": ["The plasma frequency is 2.61 eV along a, 2.25 along b and 1.40 along c, with a root mean square of 2.15. On their own k-mesh, these sums have 0.25 states per eV and atom at the Fermi level.", "The resistivity times λ is 31.8 × 10⁻¹⁶ Ω m² along a, 40.6 along b and 107 along c, with a harmonic mean of 45.8."]}, "run_times": {"this_property": ["r²SCAN single point with band energies, 7 runs (20 atoms, 112 k-points): from 16 s (bands at 225 k-points) to 73 s (bands at 320 k-points) on 16 vCPUs, summing to 5.0 min.", "BoltzTraP2, band interpolation and Boltzmann transport, 4 runs (20 atoms, 4 bands): from 2 s (42 irreducible k-points) to 3 s (572 irreducible k-points) on 4 vCPUs (Intel Xeon), summing to 10 s.", "Together these used 80 vCPU-minutes."]}}